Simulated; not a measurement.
{"formula": "Rb3PdH5", "space_group": "P4/mbm", "property": "refractive index and optical absorption", "method": {"name": "r²SCAN by independent particles, moved to HSE06's gap, without excitons, local fields, phonons or spin–orbit coupling", "program": "dft", "known_error": "In our tests on 54 crystals with direct gaps over 1.2 eV, it missed the refractive index measured below the gap by 3% on average, while Abbe numbers were about a quarter too high, and absorption near the edge was often only half the measured."}, "notes": ["The onsets share the error of HSE06's gap. In our tests on nine compounds of Pd, Pt or Ir without moments, none an oxide, fluoride or chloride, HSE06 missed the measured gap by 0.3 eV on average, either way.", "The remaining notes are on the crystal's structure and ground state.", "The gap in r²SCAN is typically 20 to 30% too narrow, by our tests."], "structure": {"cell": {"a": 7.727, "c": 6.024}, "sites": [["Rb", "2a", 0, 0, 0], ["Rb", "4h", 0.1841, 0.6841, 0.5], ["Pd", "2d", 0, 0.5, 0], ["H", "2b", 0, 0, 0.5], ["H", "8k", 0.3922, 0.8922, 0.1911]], "relaxed_in": "r²SCAN", "starting_structure": "a measured one, of the deuterated compound, from the Crystallography Open Database"}, "values": {"refractive_index_at_long_wavelengths": 1.75, "electronic_permittivity": 3.08, "refractive_index_at_589_nm": 1.81, "refractive_index_at_589_nm_by_polarisation": {"across c": 1.8, "along c": 1.83}, "birefringence_at_long_wavelengths": 0.026, "birefringence_at_589_nm": 0.023, "abbe_number": 18, "onset_of_direct_absorption_at_1_per_μm_eV": 3.92, "onset_above_band_gap_eV": 0.12, "onset_of_direct_absorption_at_10_per_μm_eV": 4.54, "direct_absorption_at_589_nm_per_μm": 0, "efficiency_of_an_ideal_solar_cell_0.5_μm_thick_by_direct_absorption_percent": 0.1}, "ground_state": {"method": "r²SCAN", "program": "dft", "energy_above_hull_meV_per_atom": 0, "magnetic_order": "none"}, "notes_on_the_results": {"notes": ["Every transition is moved up by 0.74 eV, which makes the least direct gap 3.82 eV, as in HSE06. That is also its band gap, to within 0.02 eV.", "The transition across r²SCAN's least direct gap, at Z, is weak: its Kane energy 2|p|²/m is 0.55 eV, as a mean over polarisations (0.83 across c and 0.00 along c). That is summed over the 2 transitions within about 0.03 eV of the lowest. The first transition at that point whose mean Kane energy is 1 eV or more lies 1.02 eV higher.", "Some polarisation reaches 1 per μm at 3.87 eV, and at 4.47 eV all of them do, a spread of 0.61 eV. By axis, it is first reached at 3.87 eV across c and 4.47 eV along c.", "Up to 11 eV, the mean ε₂, smoothed, has peaks of 3.1 at 4.8 eV, 5.8 at 5.9 eV, 2.1 at 7.3 eV and 2.0 at 9.5 eV."]}, "run_times": {"this_property": ["HSE06 single point with band energies (18 atoms, 3×3×3 k-mesh, bands at 6 k-points): 18 s on 16 vCPUs (AMD EPYC).", "r²SCAN single point with independent-particle optics, 2 runs (18 atoms, 48 k-points): 13 s (1 k-point for the optics, 43 empty bands) and 2.8 min (80 empty bands) on 4 vCPUs (AMD EPYC).", "Together these used 17 vCPU-minutes."]}}